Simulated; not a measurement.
{"formula": "MnNb3S6", "space_group": "P6_322", "property": "shifts of the vibrations at Γ with pressure", "method": {"name": "harmonic modes at Γ, from force constants by displacements in r²SCAN, in cells with 2% less and more volume, with the shape and atoms relaxed, in the same magnetic order", "program": "The DFT code, with our own scripts for the modes and their slopes", "known_error": "In our only test on a metal, Sb, the slope was nearly twice the measured one, while in 14 insulators without moments, half of 62 measured slopes, all under 10 cm⁻¹ per GPa, were met within 0.4."}, "notes": ["A Grüneisen parameter is −d ln ν/d ln V, and a slope is that times the frequency over the bulk modulus, both at zero pressure and 0 K.", "In our tests, two codes' Grüneisen parameters differed by up to 0.15 for lines above 170 cm⁻¹, and mostly by up to 0.4 for those from 90 to 150, and none under 90 was compared. For a line near 90 cm⁻¹ that pressure softens fast, they were −5.9 and −4.4.", "In our tests on 20 non-magnetic metals in r²SCAN, 1.5 times the k-points along each axis changed the highest line's Grüneisen parameter by 3% or less in 18, and by 10 and 14% in the other two.", "The k-points can move a metal's low modes far: in our tests a denser mesh raised one by half in one metal, and made a large imaginary one real in another.", "The remaining notes are on the crystal's structure and ground state.", "Without a U, r²SCAN can turn an insulating sulfide or selenide with moments into a metal, as r²SCAN did GaV₄S₈ in our tests, though most such metals had no gap in HSE06 either.", "r²SCAN can give a metal moments that are too large, or that the real one lacks, and can choose the wrong order."], "caution": "Some of these results are doubtful; see the notes after them.", "structure": {"cell": {"a": 5.822, "c": 12.567}, "sites": [["Mn", "2c", "1/3", "2/3", 0.25], ["Nb", "2a", 0, 0, 0], ["Nb", "4f", "1/3", "2/3", 0.5014], ["S", "12i", 0.0015, 0.3325, 0.6239]], "relaxed_in": "r²SCAN", "starting_structure": "a calculated one from the Materials Project"}, "values": {"highest_mode_slope_cm-1_per_GPa": 3.9, "highest_mode_gruneisen_parameter": 0.67, "least_gruneisen_parameter_of_modes_from_50_cm-1": 0.47, "modes": [{"frequency_cm-1": 54, "symmetry": "E2", "allowed_in": "Raman", "gruneisen_parameter": 3.0, "slope_cm-1_per_GPa": 2.3, "kinetic_energy_and_motion": "Nb 62%, S 38%"}, {"frequency_cm-1": 77, "symmetry": "B2", "allowed_in": "neither Raman nor infrared", "gruneisen_parameter": 2.2, "slope_cm-1_per_GPa": 2.5, "kinetic_energy_and_motion": "Nb 64%, S 36%"}, {"frequency_cm-1": 120, "symmetry": "E2", "allowed_in": "Raman", "gruneisen_parameter": 2.4, "slope_cm-1_per_GPa": 4.0, "kinetic_energy_and_motion": "Mn 89%"}, {"frequency_cm-1": 135, "symmetry": "E1", "allowed_in": "Raman and infrared", "gruneisen_parameter": 2.6, "slope_cm-1_per_GPa": 5.0, "kinetic_energy_and_motion": "Mn 82%"}, {"frequency_cm-1": 162, "symmetry": "B1", "allowed_in": "neither Raman nor infrared", "gruneisen_parameter": 2.0, "slope_cm-1_per_GPa": 4.6, "kinetic_energy_and_motion": "Mn 52%, Nb 27%, S 21%"}, {"frequency_cm-1": 168, "symmetry": "A2", "allowed_in": "infrared", "gruneisen_parameter": 1.0, "slope_cm-1_per_GPa": 2.5, "kinetic_energy_and_motion": "Nb 52%, S 28%, Mn 19%"}, {"frequency_cm-1": 171, "symmetry": "E2", "allowed_in": "Raman", "gruneisen_parameter": 1.08, "slope_cm-1_per_GPa": 2.6, "kinetic_energy_and_motion": "Nb 75%, S 24%"}, {"frequency_cm-1": 172, "symmetry": "E1", "allowed_in": "Raman and infrared", "gruneisen_parameter": 1.21, "slope_cm-1_per_GPa": 2.9, "kinetic_energy_and_motion": "Nb 75%, S 22%"}, {"frequency_cm-1": 175, "symmetry": "B2", "allowed_in": "neither Raman nor infrared", "gruneisen_parameter": 0.61, "slope_cm-1_per_GPa": 1.5, "kinetic_energy_and_motion": "Nb 72%, S 28%"}, {"frequency_cm-1": 178, "symmetry": "A1", "allowed_in": "Raman", "gruneisen_parameter": 0.97, "slope_cm-1_per_GPa": 2.5, "kinetic_energy_and_motion": "Nb 73%, S 27%"}, {"frequency_cm-1": 184, "symmetry": "A2", "allowed_in": "infrared", "gruneisen_parameter": 1.9, "slope_cm-1_per_GPa": 5.0, "kinetic_energy_and_motion": "Mn 65%, Nb 25%; stretches Mn–S"}, {"frequency_cm-1": 186, "symmetry": "B1", "allowed_in": "neither Raman nor infrared", "gruneisen_parameter": 1.61, "slope_cm-1_per_GPa": 4.2, "kinetic_energy_and_motion": "Nb 46%, Mn 44%"}, {"frequency_cm-1": 192, "symmetry": "E1", "allowed_in": "Raman and infrared", "gruneisen_parameter": 0.47, "slope_cm-1_per_GPa": 1.3, "kinetic_energy_and_motion": "Nb 76%, S 21%"}, {"frequency_cm-1": 194, "symmetry": "E2", "allowed_in": "Raman", "gruneisen_parameter": 0.59, "slope_cm-1_per_GPa": 1.6, "kinetic_energy_and_motion": "Nb 74%, S 21%"}, {"frequency_cm-1": 261, "symmetry": "E1", "allowed_in": "Raman and infrared", "gruneisen_parameter": 0.53, "slope_cm-1_per_GPa": 2.0, "kinetic_energy_and_motion": "S 98%"}, {"frequency_cm-1": 262, "symmetry": "E2", "allowed_in": "Raman", "gruneisen_parameter": 0.58, "slope_cm-1_per_GPa": 2.2, "kinetic_energy_and_motion": "S 95%"}, {"frequency_cm-1": 278, "symmetry": "E2", "allowed_in": "Raman", "gruneisen_parameter": 0.95, "slope_cm-1_per_GPa": 3.8, "kinetic_energy_and_motion": "S 95%; stretches Nb–S"}, {"frequency_cm-1": 279, "symmetry": "E1", "allowed_in": "Raman and infrared", "gruneisen_parameter": 0.79, "slope_cm-1_per_GPa": 3.1, "kinetic_energy_and_motion": "S 96%; stretches Nb–S"}, {"frequency_cm-1": 316, "symmetry": "B1", "allowed_in": "neither Raman nor infrared", "gruneisen_parameter": 0.63, "slope_cm-1_per_GPa": 2.8, "kinetic_energy_and_motion": "S 98%"}, {"frequency_cm-1": 318, "symmetry": "A1", "allowed_in": "Raman", "gruneisen_parameter": 0.67, "slope_cm-1_per_GPa": 3.0, "kinetic_energy_and_motion": "S 99%"}, {"frequency_cm-1": 322, "symmetry": "E2", "allowed_in": "Raman", "gruneisen_parameter": 0.59, "slope_cm-1_per_GPa": 2.7, "kinetic_energy_and_motion": "S 94%"}, {"frequency_cm-1": 323, "symmetry": "B2", "allowed_in": "neither Raman nor infrared", "gruneisen_parameter": 0.6, "slope_cm-1_per_GPa": 2.8, "kinetic_energy_and_motion": "S 97%"}, {"frequency_cm-1": 325, "symmetry": "A2", "allowed_in": "infrared", "gruneisen_parameter": 0.84, "slope_cm-1_per_GPa": 3.9, "kinetic_energy_and_motion": "S 90%; stretches Nb–S"}, {"frequency_cm-1": 326, "symmetry": "B1", "allowed_in": "neither Raman nor infrared", "gruneisen_parameter": 0.56, "slope_cm-1_per_GPa": 2.6, "kinetic_energy_and_motion": "S 77%, Nb 22%; stretches Nb–S"}, {"frequency_cm-1": 326, "symmetry": "E1", "allowed_in": "Raman and infrared", "gruneisen_parameter": 0.69, "slope_cm-1_per_GPa": 3.2, "kinetic_energy_and_motion": "S 92%; stretches Nb–S"}, {"frequency_cm-1": 329, "symmetry": "A1", "allowed_in": "Raman", "gruneisen_parameter": 0.68, "slope_cm-1_per_GPa": 3.2, "kinetic_energy_and_motion": "S 78%, Nb 22%; stretches Nb–S"}, {"frequency_cm-1": 333, "symmetry": "A2", "allowed_in": "infrared", "gruneisen_parameter": 0.81, "slope_cm-1_per_GPa": 3.8, "kinetic_energy_and_motion": "S 72%, Nb 25%; stretches Nb–S"}, {"frequency_cm-1": 334, "symmetry": "B2", "allowed_in": "neither Raman nor infrared", "gruneisen_parameter": 0.88, "slope_cm-1_per_GPa": 4.2, "kinetic_energy_and_motion": "S 72%, Nb 28%; stretches Nb–S"}, {"frequency_cm-1": 335, "symmetry": "E2", "allowed_in": "Raman", "gruneisen_parameter": 0.81, "slope_cm-1_per_GPa": 3.8, "kinetic_energy_and_motion": "S 77%, Nb 22%; stretches Nb–S"}, {"frequency_cm-1": 337, "symmetry": "E1", "allowed_in": "Raman and infrared", "gruneisen_parameter": 0.96, "slope_cm-1_per_GPa": 4.6, "kinetic_energy_and_motion": "S 81%, Nb 19%; stretches Nb–S"}, {"frequency_cm-1": 351, "symmetry": "E1", "allowed_in": "Raman and infrared", "gruneisen_parameter": 0.58, "slope_cm-1_per_GPa": 2.9, "kinetic_energy_and_motion": "S 65%, Nb 35%; stretches Nb–S"}, {"frequency_cm-1": 354, "symmetry": "E2", "allowed_in": "Raman", "gruneisen_parameter": 0.59, "slope_cm-1_per_GPa": 3.0, "kinetic_energy_and_motion": "S 65%, Nb 35%; stretches Nb–S"}, {"frequency_cm-1": 364, "symmetry": "E1", "allowed_in": "Raman and infrared", "gruneisen_parameter": 0.91, "slope_cm-1_per_GPa": 4.7, "kinetic_energy_and_motion": "S 83%, Nb 17%; stretches Nb–S"}, {"frequency_cm-1": 367, "symmetry": "E2", "allowed_in": "Raman", "gruneisen_parameter": 0.94, "slope_cm-1_per_GPa": 4.9, "kinetic_energy_and_motion": "S 85%; stretches Nb–S"}, {"frequency_cm-1": 374, "symmetry": "B1", "allowed_in": "neither Raman nor infrared", "gruneisen_parameter": 0.96, "slope_cm-1_per_GPa": 5.1, "kinetic_energy_and_motion": "S 93%; stretches Nb–S and Mn–S"}, {"frequency_cm-1": 384, "symmetry": "A1", "allowed_in": "Raman", "gruneisen_parameter": 0.69, "slope_cm-1_per_GPa": 3.8, "kinetic_energy_and_motion": "S 97%; stretches Nb–S"}, {"frequency_cm-1": 395, "symmetry": "A2", "allowed_in": "infrared", "gruneisen_parameter": 0.61, "slope_cm-1_per_GPa": 3.4, "kinetic_energy_and_motion": "S 63%, Nb 37%; stretches Nb–S"}, {"frequency_cm-1": 409, "symmetry": "B2", "allowed_in": "neither Raman nor infrared", "gruneisen_parameter": 0.67, "slope_cm-1_per_GPa": 3.9, "kinetic_energy_and_motion": "S 67%, Nb 33%; stretches Nb–S"}], "bulk_modulus_GPa": 71, "percent_change_of_axes_for_1_percent_of_volume": {"a": 0.21, "c": 0.59}}, "ground_state": {"method": "r²SCAN", "program": "dft", "energy_above_hull_meV_per_atom": 0, "magnetic_order": "ferromagnetic"}, "notes_on_the_results": {"notes": ["If it's really a metal, free electrons largely hide the infrared lines.", "A separate calculation of its harmonic spectrum, by frozen waves, found no imaginary mode at its own wavevectors."]}, "run_times": {"this_property": ["r²SCAN relaxation in a fixed cell, 5 runs (20 atoms, 324 k-points, spin-polarised): from 27 s (1 step) to 75 s (4 steps) on 16 vCPUs (AMD EPYC), summing to 4.4 min.", "r²SCAN finite-difference Γ-point phonons with their ground state, 3 runs (20 atoms, 324 k-points, spin-polarised): 17 to 21 min each on 16 vCPUs (AMD EPYC), summing to 59 min.", "Together these used 17 vCPU-hours."]}}